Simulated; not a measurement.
{"formula": "Rb5Au3O2", "space_group": "Pbam", "property": "relaxed structure and formation energy", "method": {"name": "r²SCAN+rVV10", "program": "our DFT code", "known_error": "On compounds with a large volume per atom in our tests, it missed measured formation enthalpies by 0.06 eV per atom and volumes by 1.7% on average. Its competing phases and elements may have used one too. Put on one zero, their energies agreed within 0.13 meV per atom in nine of ten, but about one magnetic run in fifty ended in another state."}, "notes": ["A learned potential took the relaxation's first steps, and DFT finished it. No distortion of lower symmetry was looked for, except any that an order of spins or orbitals brings, so the crystal may be unstable against one.", "The values with spin–orbit coupling rest on a further run, with no atom moved. All the others leave it out. In our tests on six compounds, our DFT code and VASP differed by 0.01 eV per atom on average in the coupling's effect on the formation energy.", "The hull is built from a list of measured and predicted phases of these elements, in the same method. Most of those were relaxed by a learned potential and then loosely by DFT, which in a few left the potential's cell as it was.", "In our tests the cohesive energies of 22 transition metals missed by 0.4 eV per atom on average, and a compound carries its elements' errors in proportion.", "A label such as Rb1 counts that element's sites, in the structure's order.", "The formation energy is relative to bcc Rb, fcc Au and O₂ molecules.", "Our list of phases has no other structure of this formula, so none was compared.", "In our tests on compounds of Rh, Ir, Pd, Pt or Au with oxygen or a halogen, the gap in r²SCAN+rVV10 was typically 30 to 50% narrower than HSE06's, which may itself be too wide.", "With spin–orbit coupling a gap in r²SCAN+rVV10 is usually too narrow, so it needn't be nearer the real one than the gap without."], "structure": {"cell": {"a": 7.267, "b": 14.175, "c": 5.615}, "sites": [["Rb", "2a", 0, 0, 0], ["Rb", "4g", 0.1113, 0.2642, 0], ["Rb", "4h", 0.1728, 0.6037, 0.5], ["Au", "2c", 0, 0.5, 0], ["Au", "4h", 0.1538, 0.8575, 0.5], ["O", "4g", 0.1773, 0.609, 0]], "relaxed_in": "r²SCAN+rVV10", "before_relaxation": {"source": "a measured one from the Crystallography Open Database", "space_group": "Pbam", "cell": {"a": 7.364, "b": 14.308, "c": 5.679}, "sites": [["Rb", "2a", 0, 0, 0], ["Rb", "4g", 0.1128, 0.264, 0], ["Rb", "4h", 0.1703, 0.6028, 0.5], ["Au", "2c", 0, 0.5, 0], ["Au", "4h", 0.1489, 0.856, 0.5], ["O", "4g", 0.171, 0.609, 0]]}}, "values": {"formation_energy_eV_per_atom": -0.786, "energy_above_hull_meV_per_atom": 12, "cohesive_energy_eV_per_atom": 2.92, "band_gap_eV": 1.11, "gap_is_direct": false, "least_direct_gap_eV": 1.12, "density_g_per_cm3": 6.03, "volume_Å3_per_atom": 28.92, "magnetic_order": "none", "formation_energy_with_spin_orbit_eV_per_atom": -0.759, "band_gap_with_spin_orbit_eV": 0.94, "least_direct_gap_with_spin_orbit_eV": 0.94, "dimensions_of_bonding": 3, "is_polar": false, "nearest_neighbours_Å": {"Au–O": 2.01, "Rb–O": 2.68, "Rb–Au": 3.41}, "neighbours": {"Rb1": "2 O at 2.81 Å (180° apart) and 6 Au at 3.63 Å", "Rb2": "2 O at 2.68 and 2.76 Å (166° apart), 5 Au (1 at 3.44, 2 at 3.54 and 2 at 3.82 Å) and 7 Rb at 3.66 to 3.96 Å", "Rb3": "2 O at 2.81 Å (177° apart) and 6 Au at 3.41 to 3.81 Å", "Au1": "2 O at 2.01 Å (180° apart)", "Au2": "10 Rb at 3.54 to 3.82 Å", "O": "1 Au at 2.01 Å and 5 Rb (1 at 2.68, 1 at 2.76 and 3 at 2.81 Å) [OAuRb₅ octahedron, angles 84 to 96°]"}, "lowest_mixture_of_other_formulas": [{"formula": "Rb2Au3", "space_group": "Immm", "share_of_atoms": 0.4, "formation_energy_eV_per_atom": -0.292, "structure_is_from": "the Materials Project"}, {"formula": "Rb3AuO2", "space_group": "P2_1/c", "share_of_atoms": 0.36, "formation_energy_eV_per_atom": -1.143, "structure_is_by_analogy": true}, {"formula": "Rb2O", "space_group": "Fm-3m", "share_of_atoms": 0.24, "formation_energy_eV_per_atom": -1.123, "structure_is_from": "the Materials Project"}], "energy_above_that_mixture_meV_per_atom": 12}, "measured": ["Measured at an unlisted temperature: a = 7.364 Å, b = 14.308 Å and c = 5.679 Å (Mudring et al., Journal of Solid State Chemistry, 2000; COD 1510508). The relaxed volume is 3.3% smaller. In the measured cell, the relaxed fractional coordinates put every atom within 0.05 Å of its measured place.", "Measured: volume 29.92 Å³/atom (diffraction)."], "notes_on_the_results": {"notes": ["The relaxed crystal is itself among the listed phases, one from the Materials Project, and the Materials Project or the COD lists a sample in its space group.", "No moments survive from a start with parallel spins.", "The band gap is indirect, from Γ to the zone-boundary point k = (0, 0, 0.5). The least direct gap lies at a point near k = (0.42, 0, 0). Here k is in the reciprocal axes of the conventional cell."]}, "run_times": {"relaxation_and_ground_state": ["Our DFT code, r²SCAN+rVV10 single point, 2 runs (20 atoms): 19 s (12 k-points) and 40 s (18 k-points, spin-polarised) on 4 vCPUs (AMD EPYC).", "Our DFT code, r²SCAN+rVV10 single point (20 atoms, 64 k-points): 14 s on 16 vCPUs (AMD EPYC).", "Our DFT code, r²SCAN+rVV10 relaxation (20 atoms, 18 k-points, 5 steps): 16 s on 16 vCPUs (AMD EPYC).", "Our DFT code, r²SCAN+rVV10 single point with band energies, 3 runs (20 atoms, 18 k-points): from 9 s (bands at 22 k-points) to 32 s (bands at 65 k-points) on 16 vCPUs (AMD EPYC), summing to 56 s.", "Our DFT code, r²SCAN+rVV10+SOC single point with band energies, 2 runs (20 atoms, 12 k-points): 22 s (with a search for the band edges over many further k-points) and 30 s (bands at 12 k-points) on 16 vCPUs (AMD EPYC).", "Together these used 41 vCPU-minutes."]}}